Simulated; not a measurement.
{"formula": "Ba3Hf2O5S2", "space_group": "I4/mmm", "property": "electric field gradients and quadrupole couplings", "method": {"name": "r²SCAN", "program": "dft", "known_error": "In our tests on 74 crystals, 83 quadrupole couplings of various elements lay typically 10% from the measured ones, and within 25% four times in five, though small ones can be far off."}, "notes": ["The gradients are for atoms at rest. Vzz is the tensor's principal value of largest size. A coupling is the size of eQVzz/h, for the isotope's tabulated quadrupole moment Q (Stone, IAEA, INDC(NDS)-0833, 2021). A site's number counts its element's sites in the structure's order.", "Spin–orbit coupling is left out, which can move the gradients at and beside Hf. In our tests it moved some heavy elements' by next to nothing, and Bi's in Bi₂Se₃ by over half.", "The remaining notes are on the crystal's structure and ground state.", "The gap in r²SCAN is typically 20 to 30% too narrow, by our tests.", "With spin–orbit coupling a gap in r²SCAN is usually too narrow, so it needn't be nearer the real one than the gap without."], "values": {"sites": {"Ba1": {"Vzz_1e21_V_per_m2": -1.83, "asymmetry": 0.0, "isotope": "137Ba", "quadrupole_coupling_size_MHz": 10.4, "highest_NQR_line_MHz": 5.21}, "Ba2": {"Vzz_1e21_V_per_m2": 9.76, "asymmetry": 0.0, "isotope": "137Ba", "quadrupole_coupling_size_MHz": 55.7, "highest_NQR_line_MHz": 27.9}, "Hf": {"Vzz_1e21_V_per_m2": 5.42, "asymmetry": 0.0, "isotope": "177Hf", "quadrupole_coupling_size_MHz": 441, "highest_NQR_line_MHz": 94.6}, "O1": {"Vzz_1e21_V_per_m2": 0.59, "asymmetry": 0.0, "Vzz_axis": "along c (towards a neighbouring Hf)", "isotope": "17O", "quadrupole_coupling_size_MHz": 0.365, "highest_NQR_line_MHz": 0.109}, "O2": {"Vzz_1e21_V_per_m2": 0.64, "asymmetry": 0.74, "Vzz_axis": "at right angles to c (towards a neighbouring Hf)", "isotope": "17O", "quadrupole_coupling_size_MHz": 0.397, "highest_NQR_line_MHz": 0.11}, "S": {"Vzz_1e21_V_per_m2": 2.82, "asymmetry": 0.0, "isotope": "33S", "quadrupole_coupling_size_MHz": 4.73, "highest_NQR_line_MHz": 2.37}}}, "structure": {"cell": {"a": 4.26, "c": 24.191}, "sites": [["Ba", "2a", 0, 0, 0], ["Ba", "4e", 0, 0, 0.1731], ["Hf", "4e", 0, 0, 0.4154], ["O", "2b", 0, 0, 0.5], ["O", "8g", 0, 0.5, 0.084], ["S", "4e", 0, 0, 0.3073]], "relaxed_in": "r²SCAN", "starting_structure": "a calculated one from the Alexandria database"}, "ground_state": {"method": "r²SCAN", "program": "dft", "energy_above_hull_meV_per_atom": 57, "magnetic_order": "none"}, "notes_on_the_results": {"notes": ["By Löwdin's projections, O1's p orbital along the axis of Vzz holds 1.63 electrons, and the two across it 1.67 each on average; O2's p orbital along the axis of Vzz holds 1.65 electrons, and the two across it 1.67 each on average. These counts move charge from anions to cations, so they compare only between sites with like neighbours, and to about 0.03 electron. In our tests an imbalance of under 0.2 electron followed the gradient poorly."]}, "run_times": {"this_property": ["r²SCAN single point with electric field gradients (12 atoms, 243 k-points): 13 s on 4 vCPUs (AMD EPYC).", "r²SCAN single point (12 atoms, 243 k-points): 19 s on 4 vCPUs (AMD EPYC).", "Together these used 2.1 vCPU-minutes."]}}